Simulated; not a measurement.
{"formula": "U4Os7Ge6", "space_group": "Im-3m", "property": "electric field gradients and quadrupole couplings", "method": {"name": "r²SCAN", "program": "dft", "known_error": "These runs use the DFT code's usual PAW data, as the ground state did."}, "notes": ["The gradients are for atoms at rest. Vzz is the tensor's principal value of largest size. A coupling is the size of eQVzz/h, for the isotope's tabulated quadrupole moment Q (Stone, IAEA, INDC(NDS)-0833, 2021). A site's number counts its element's sites in the structure's order.", "Spin–orbit coupling is left out, which can move the gradients at and beside U and Os. In our tests it moved some heavy elements' by next to nothing, and Bi's in Bi₂Se₃ by over half.", "The gradients are those of the magnetic state, whose order, uneven filling of the orbitals or slight distortion can give a site a gradient or an asymmetry that the structure's symmetry forbids. Where it makes a site's atoms differ, the largest is given. An NQR line leaves out the hyperfine field of that order, which would split it.", "The remaining notes are on the crystal's structure and ground state.", "A partly filled 5f shell has several states in r²SCAN, and a calculation can end in one that is up to 0.1 eV per atom above the lowest, with another gap and another ranking of the magnetic orders. In our tests, r²SCAN's volumes for metals with moments on uranium ran from 4% too small to 7% too large.", "DFT can miss strong correlation in the 5f bands of uranium, so the real states at the Fermi level may be quite different.", "r²SCAN can give a metal moments that are too large, or that the real one lacks, and can choose the wrong order."], "caution": "Some of these results are doubtful; see the notes after them.", "structure": {"cell": {"a": 8.348}, "sites": [["U", "8c", 0.25, 0.25, 0.25], ["Os", "2a", 0, 0, 0], ["Os", "12d", 0.25, 0, 0.5], ["Ge", "12e", 0.3102, 0, 0]], "relaxed_in": "r²SCAN", "starting_structure": "a calculated one from the Materials Project"}, "values": {"sites": {"U": {"Vzz_1e21_V_per_m2": null}, "Os1": {"Vzz_1e21_V_per_m2": 0.0}, "Os2": {"Vzz_1e21_V_per_m2": 4.46, "asymmetry": 0.0, "Vzz_axis": "along ⟨100⟩", "isotope": "189Os", "quadrupole_coupling_size_MHz": 92.8, "highest_NQR_line_MHz": 46.4}, "Ge": {"Vzz_1e21_V_per_m2": 0.15, "asymmetry": 0.0, "isotope": "73Ge", "quadrupole_coupling_size_MHz": 0.691, "highest_NQR_line_MHz": 0.115}}}, "ground_state": {"method": "r²SCAN", "program": "dft", "energy_above_hull_meV_per_atom": 0, "magnetic_order": "ferromagnetic"}, "notes_on_the_results": {"notes": ["In 10²¹ V/m², Vzz comes out as +37.1 (asymmetry 0.00) at U. That isn't given as a value, since the f shell may be partly filled, and this calculation can't be relied on for which of its orbitals are filled.", "By Löwdin's projections in the DFT code, Os2's d orbitals hold 6.94 electrons, and dxy + dx²−y² − (dxz + dyz)/2 − dz² is +0.13, with z along the axis of Vzz. These counts move charge from anions to cations, so they compare only between sites with like neighbours, and to about 0.03 electron. A positive imbalance makes Vzz more positive, but uneven p orbitals, which aren't counted, often outweigh it.", "At Ge, a coarser mesh of k-points may change the gradient by up to a quarter, or by 0.04 × 10²¹ V/m² where it is small.", "We haven't compared a gradient at Os2 with measurement, so the known error doesn't cover it.", "The remaining notes are on the crystal's structure and ground state.", "The ground state's moments on uranium are the spins alone, without the orbital moments that spin–orbit coupling brings. The real moments on uranium, and their order, may be quite different, and in many such metals they vanish."]}, "run_times": {"this_property": ["r²SCAN single point with electric field gradients (17 atoms, 9×9×9 k-mesh, spin-polarised): 6.0 min on 4 vCPUs (Intel Xeon).", "r²SCAN single point with electric field gradients on a coarser k-mesh as a check (17 atoms, 7×7×7 k-mesh, spin-polarised): 2.8 min on 4 vCPUs (Intel Xeon).", "r²SCAN single point (17 atoms, 7×7×7 k-mesh, spin-polarised): 43 s on 16 vCPUs (AMD EPYC).", "Together these used 47 vCPU-minutes."]}}